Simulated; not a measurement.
{"formula": "MgRuSn4", "space_group": "I4/mcm", "property": "surface energy and work function", "of": {"face": "(0 0 1)", "termination": "half a plane of Mg, with 2 Sn at 1.58 Å beneath it as cut"}, "method": {"name": "r²SCAN on a slab", "program": "dft", "known_error": "In our r²SCAN tests, work functions were 0.2 eV too low on average and up to 0.7 (37 faces of 16 crystals), and five elements' mean surface energies within 21% of measurement; compounds' are untested."}, "notes": ["The surface stress is rough: in our test on one face of a metal, it went from 0.8 to 1.9 N/m with the mesh and the thickness.", "The cut leaves half of one plane on each side, and a face that ends in a whole plane can have very different values.", "The cut breaks 17.4 Mg–Sn (3.01 Å), 8.7 Sn–Sn (3.16 Å) and 4.4 Mg–Ru (2.83 Å) bonds per nm², for the two new faces together.", "The slab is bare and stoichiometric. A learned potential (PET-OMat) chose its cut and starting positions, from which r²SCAN relaxed it. A reconstruction may have been missed, and no other thickness was tried.", "The values leave out spin–orbit coupling."], "values": {"surface_energy_J_per_m2": 0.76, "work_function_eV": 3.7, "tensile_surface_stress_averaged_over_directions_N_per_m": 0.5, "outer_atoms_move_out_from_slab_middle_A": {"Mg": -0.33}}, "structure": {"cell": {"a": 6.779, "c": 11.301}, "sites": [["Mg", "4c", 0, 0, 0], ["Ru", "4a", 0, 0, 0.25], ["Sn", "16l", 0.1546, 0.6546, 0.1398]], "relaxed_in": "r²SCAN", "starting_structure": "a measured one from the Crystallography Open Database", "slab": {"atoms": 24, "thickness_A": 11.3, "surface_cell": {"a": 6.78, "b": 6.78, "gamma": 90.0}}}, "ground_state": {"method": "r²SCAN", "program": "dft", "energy_above_hull_meV_per_atom": 0, "magnetic_order": "none"}, "run_times": {"this_property": ["The learned potential PET-OMat, first guess at the structure, which DFT may not use (12 atoms): 8 s on 4 vCPUs (Intel Xeon).", "The learned potential PET-OMat, screening and relaxations of candidate slabs, 3 runs (at most 112 atoms): from 47 s (1 face) to 3.9 min (13 faces) on 16 vCPUs (AMD EPYC), summing to 5.7 min.", "r²SCAN relaxation in a fixed cell, 4 runs (cell with vacuum): from 38 s (24 atoms, 36 k-points, 6 steps) to 2.1 min (24 atoms, 30 k-points, 10 steps) on 16 vCPUs (AMD EPYC), summing to 5.0 min.", "r²SCAN single point, 8 runs: from 24 s (24 atoms, 64 k-points, cell with vacuum) to 1.9 min (24 atoms, 480 k-points) on 16 vCPUs (AMD EPYC), summing to 8.0 min.", "Together these used 5.0 vCPU-hours.", "These runs were for 4 cuts of its faces together."]}}